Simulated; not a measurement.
{"formula": "CuCdZnF6", "space_group": "C2/c", "property": "orbital make-up of the electronic states", "method": {"name": "r²SCAN+U (U = 3 eV on Cu), with Löwdin's projections of the states", "program": "our DFT code", "known_error": "In our tests on eleven compounds of Cr to Ni, VASP's U, which acts on other orbitals than our DFT code's, gave the d states 1 to 9 points more of the valence edge, in one made the lowest empty state another band's, and moved the d states' centre up by up to 0.4 eV and the anion's p down by up to 0.6 in the five where those were compared, while another choice of orbitals often changes a share by 10 to 60% of itself."}, "notes": ["Our DFT code projects the states on free atoms' orbitals, made orthogonal by Löwdin's method, and our own script averages over energy, so counts and shares are approximate.", "A shell's centre is the mean energy of the middle 80% of its filled states, over all its element's atoms, and its marks are the means around their 10% and 90% points. Its count includes its share of the bonds, so a formally empty shell has one too.", "What a shell has below the lowest energy that is counted, as in the 2s bands of N, O and F, is left out, so its count can be short.", "In our tests against measurement (in arXiv:1505.05245 and arXiv:2007.11150), r²SCAN put the d states of Zn and Cd 1.6 to 3.2 eV too high.", "Energies are from the valence-band top, and states are counted down to −12 eV, or −17 for Cd 4d and Zn 3d. A shell may have gaps between its marks, so its centre is a mean and needn't be a level. Weight in a distant band can pull a mark far out, and the centre too.", "The U lowers the filled states of the shell that it acts on and raises the empty ones, so these figures depend on its size.", "The shares of the highest filled and the lowest empty state are means over any states that are degenerate with them. Those within 0.3 eV can differ, since a flatter band nearby can outweigh that state.", "The rest of the states lies in shells that aren't named, such as most elements' outer s, or in no orbital, as between the atoms. Most metals' empty p shells aren't projected on, so their neighbours' counts and shares take in part of that weight.", "The remaining notes are on the crystal's structure and ground state.", "In our tests on five chlorides and bromides, the gap in r²SCAN with a U was up to 1.5 eV too narrow. We have tested no fluoride, whose gap may be several eV too narrow.", "r²SCAN+U can choose the wrong magnetic order, or give one to a crystal that really has none.", "With a U, an order of the d orbitals can distort a crystal far more than it really does."], "caution": "The crystal's structure or ground state is in some doubt; see the notes after the results.", "structure": {"cell": {"a": 5.143, "b": 9.289, "c": 9.514, "beta": 91.28}, "sites": [["Cu", "4e", 0, 0.3336, 0.25], ["Cd", "4a", 0, 0, 0], ["Zn", "4e", 0, 0.6628, 0.25], ["F", "8f", 0.1525, 0.4967, 0.6347], ["F", "8f", 0.176, 0.1744, 0.1313], ["F", "8f", 0.1861, 0.1745, 0.6411]], "relaxed_in": "r²SCAN+U (U = 3 eV on Cu)", "starting_structure": "a calculated one from the Alexandria database"}, "values": {"filled_shells": {"Cu 3d": {"electrons_per_atom": 9.1, "centre_eV": -2.99, "lower_mark_eV": -5.4, "upper_mark_eV": -0.8}, "Cd 4d": {"electrons_per_atom": 10.0, "centre_eV": -5.71, "lower_mark_eV": -6.5, "upper_mark_eV": -3.3}, "Zn 3d": {"electrons_per_atom": 10.0, "centre_eV": -3.33, "lower_mark_eV": -4.9, "upper_mark_eV": -1.2}, "F 2p": {"electrons_per_atom": 5.8, "centre_eV": -3.11, "lower_mark_eV": -5.4, "upper_mark_eV": -1.2}}, "shares_within_0.3_eV_of_the_valence_band_top_percent": {"Cu 3d": 52, "F 2p": 43, "Cd 4d": 1, "Zn 3d": 1, "the rest": 2}, "shares_within_0.3_eV_of_the_conduction_band_bottom_percent": {"Cu 3d": 80, "F 2p": 16, "the rest": 4}, "shares_of_the_highest_filled_state_percent": {"Cu 3d": 50, "F 2p": 45, "Cd 4d": 2, "Zn 3d": 1, "the rest": 1}, "shares_of_the_lowest_empty_state_percent": {"Cu 3d": 79, "F 2p": 15, "the rest": 5}}, "ground_state": {"method": "r²SCAN+U", "program": "our DFT code", "energy_above_hull_meV_per_atom": 34, "magnetic_order": "antiferromagnetic", "kind_of_order_is_decided_in_this_method": false}, "notes_on_the_results": {"notes": ["The remaining notes are on the crystal's structure and ground state.", "The crystal's relaxation began in space group P-31c with 18 atoms in the primitive cell, and didn't keep that symmetry.", "The magnetic order is undecided, since the lowest states are too close to rank with confidence.", "The gap depends on the order: in r²SCAN+U and on the same k-points, another state, with a net moment of 1.0 μB per formula unit, has a gap that is 0.15 eV narrower.", "The electrons with a U may settle in several states, and this is the lowest that a search found in this cell."]}, "run_times": {"this_property": ["Our DFT code, r²SCAN+U single point with density of states (18 atoms, 108 k-points, 1,014-point k-mesh for the density of states, spin-polarised): 2.8 min on 16 vCPUs (Intel Xeon)."]}}